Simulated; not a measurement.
{"formula": "BaBiMgF7", "space_group": "P2_1/c", "property": "band gap under pressure", "method": {"name": "r²SCAN, from cells of slightly less and more volume with the shape and atoms relaxed, at 0 K", "program": "dft", "known_error": "In our tests of r²SCAN on nine mostly stiff crystals without moments, the gap's dE/d ln V was on average 1.0 eV from the measured one and its dE/dP 7 meV per GPa, though a soft crystal's error per GPa can be many times that."}, "notes": ["The slopes leave out spin–orbit coupling, which can change them.", "The remaining notes are on the crystal's structure and ground state.", "Without spin–orbit coupling, the gap in r²SCAN of a compound of Pb, Bi or Po can be far wider than the real one, as it is in PbTe and Bi₂Te₃.", "With spin–orbit coupling a gap in r²SCAN is usually too narrow, so it needn't be nearer the real one than the gap without."], "caution": "Some of these results are doubtful; see the notes after them.", "values": {"gap_slope_with_pressure_meV_per_GPa": null, "gap_slope_with_log_volume_eV": null, "least_direct_gap_slope_with_log_volume_eV": null, "hydrostatic_bulk_modulus_GPa": 44.8}, "structure": {"cell": {"a": 5.595, "b": 10.859, "c": 9.663, "beta": 93.56}, "sites": [["Ba", "4e", 0.247, 0.155, 0.0262], ["Bi", "4e", 0.2745, 0.5785, 0.1382], ["Mg", "4e", 0.2067, 0.6483, 0.7937], ["F", "4e", 0.0037, 0.7096, 0.2268], ["F", "4e", 0.077, 0.1128, 0.5914], ["F", "4e", 0.0922, 0.551, 0.6383], ["F", "4e", 0.3178, 0.7292, 0.9707], ["F", "4e", 0.3535, 0.0016, 0.3845], ["F", "4e", 0.3948, 0.5198, 0.35], ["F", "4e", 0.478, 0.7492, 0.2254]], "relaxed_in": "r²SCAN", "starting_structure": "a calculated one from the Alexandria database"}, "ground_state": {"method": "r²SCAN", "program": "dft", "energy_above_hull_meV_per_atom": 43, "band_gap_eV": 5.92, "band_gap_with_spin_orbit_eV": 4.98, "magnetic_order": "none"}, "notes_on_the_results": {"notes": ["With 2% less and more volume (steps of 0.02 in ln V), and the shape and atoms relaxed, the pressure changes by +0.95 and −0.85 GPa, which is a bulk modulus of 44.8 GPa. Each 1% of volume changes a by 0.53%, b by 0.08% and c by 0.42%, and the angles too.", "The r²SCAN gap changes by −15 meV when squeezed and by +31 meV when stretched. Those make no single slope. The squeezed side alone gives a dE/d ln V of 0.74 eV and the stretched side 1.56, and neither counts as a result.", "The least direct gap changes by −25 meV when squeezed and by +39 meV when stretched. Those make no single slope. The squeezed side alone gives a dE/d ln V of 1.24 eV and the stretched side 1.97, and neither counts as a result.", "The remaining notes are on the crystal's structure and ground state.", "The ground state's band edges weren't searched for again with spin–orbit coupling, so its gap with that may be too wide."]}, "run_times": {"this_property": ["r²SCAN relaxation in a fixed cell, 9 runs (40 atoms, 72 k-points): from 37 s (1 step) to 79 s (6 steps) on 16 vCPUs (Intel Xeon), summing to 9.0 min.", "r²SCAN single point with band energies, 3 runs (40 atoms, 20 k-points, bands at 74 k-points): 40 to 56 s each on 16 vCPUs (Intel Xeon), summing to 2.3 min.", "Together these used 3.0 vCPU-hours."]}}